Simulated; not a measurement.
{"fragment": "CH3", "formula": "CH3", "covered_by": "Cl*, 12 in the cell, or 8.8 a nm²", "face": "γ-TiAl(110)", "about": "Part of a network of reactions for the thermal atomic layer deposition of TiAl on itself. The slab was cut from the crystal at rev-vdW-DF2's lattice (a = 2.808, c = 4.064 Å), and is 8.4 Å thick, with its lowest 57% of atoms held and Al outermost. Its indices are those of the usual four-atom cell, whose a is √2 times that one. In rev-vdW-DF2 it had the lowest surface energy, by only 1 to 3%, of 8 endings of 5 low-index faces that aren't polar, each in its smallest cell, at chemical potentials midway between those of the film's equilibria with its two neighbouring solids. In rev-vdW-DF2's tests of this slab with Cl, CO and an adatom, a finer k-mesh than the energies' moved an energy of adsorption by up to 0.02 eV (1.3%), a wider cell (where the site was the same) by 0.02 eV (1.4%), and more held layers by 0.09 eV (6.0%), where the percentages are of those energies' mean size. The film is taken to be this form of the crystal, though it may grow in another, or be amorphous. The clean slab has no moment in rev-vdW-DF2, but r²SCAN+rVV10 has a magnetic state that is 5 meV an atom lower, which isn't used.", "method": "Plane-wave PAW DFT in our DFT code. rev-vdW-DF2 made the structures and vibrations, from starts that learned potentials proposed, and r²SCAN+rVV10, optB88-vdW and RPBE are single points on those structures. optB88-vdW is close kin to rev-vdW-DF2, so their agreement shows little. RPBE has no dispersion, so it binds large fragments too weakly, to the slab and to each other. A star marks what is adsorbed. Energies are electronic, with no zero-point energy unless they say so. PET-MAD ran with D3 dispersion. The slab is Al48Ti36, with its lowest 48 atoms held, in a cell of 1.37 nm² by 25 Å, with a dipole correction. Its k-mesh is 2×2 shifted for structures and 3×3 for energies, which are extrapolated from a Gaussian smearing of 0.2 eV. Each energy had a search for lower electronic states. rev-vdW-DF2's also tested for a magnet, and the other methods have spin only where it found one. In a bond or a structure the slab's atoms are marked (s) and the layer's (l), and z is from the slab's highest atom under the layer alone. Atoms count as bonded within 1.22 times the sum of their covalent radii plus 0.1 Å, and hollows of different stacking aren't told apart. Wavenumbers are with the slab held still, so by the reduced mass the stretch of a bond to one of its atoms is too low, by up to about half where that atom is much the lighter. The layer is held still too, so the stretch of a heavy atom's bond to one of its light atoms can be several times too low. The layer's copies are spectators, and whatever the equation names is added to them. Every structure has that same count, which stay whole on the slab but are arranged anew, and its energy is taken against the layer alone, as its own search arranged it, which needn't be the lowest way. What is added can squeeze the spectators into the rest of a small cell, which can cost more than on a wide face at this coverage. Only a metal atom that is added, bare or in a complex, may bond to spectators, and not if one of its ligands is their like. Any other bond to one counts as another species, and so as another step. Whether such a layer would form, or last at a process's temperature, isn't tested here.", "the_layer_alone_in_rev-vdW-DF2": {"copies_by_their_bonds": {"Cl to 2 Al": 4, "Cl to 1 Al": 4, "Cl to 1 Al and 2 Ti": 2, "Cl to 2 Al and 2 Ti": 2}, "it_rebuilds_the_face": "It moves atoms of the slab by up to about 1.4 Å."}, "known_errors": ["Against 9 binding energies of H, O and small molecules on Ru, Rh and Ir, derived from measurements, the mean absolute error was 0.33 eV (29% of the mean size) in rev-vdW-DF2, 0.49 (43%) in r²SCAN+rVV10, 0.33 (29%) in optB88-vdW and 0.29 (25%) in RPBE. In rev-vdW-DF2, all of them were too strong. RPBE's error is mostly that of NH₃ and two alkanes, which it binds too weakly or not at all. In rev-vdW-DF2, 7 differences between them of over 0.2 eV (0.61 on average) were 25% off, and 100% had the right sign. So rev-vdW-DF2 missed our pass mark (0.2 eV and 25%, with differences under 50% off and 85% right in sign). Trends between faces are barely tested. No measured case had a halogen, a precursor or a large ligand, or was on Mo or a compound.", "That check is of clean faces. Among spectators only two values were checked, water's binding among O on Ru and CO's barrier to burning among O on Rh (with 0.44 of a layer, against the measured 0.5), and the mean absolute error was 0.18 eV (20% of the mean size) in rev-vdW-DF2, 0.33 (37%) in r²SCAN+rVV10, 0.18 (21%) in optB88-vdW and 0.27 (30%) in RPBE. These are too few for a pass.", "A lower arrangement may exist. A fragment that is no step's reactant has seldom had such a start.", "Of 161 random states and tops on covered faces, a search twice as long from another seed found one lower by over 0.1 eV for 29 (18%), by 1.12 eV at most, and only a higher one for 25. It found one for 1 of the 2 that had none.", "In 14 random cases with no spin in the narrower cells, VASP's r²SCAN+rVV10 gave the saddles' heights over their two ends within 0.008 eV of this program's on average (1.0% of their mean size), and 0.04 eV at worst."], "search": "The learned potential PET-MAD relaxed 124 starts, and then 64 changes to the lowest. Some were set aside, as one of the slab's atoms left its site (25 starts); it bonded to a spectator (19 starts). Another learned potential relaxed the lowest again. DFT relaxed 5 of the proposed structures.", "reaction": "CH3(g) → CH3*", "its_energy_eV": {"covered": {"rev-vdW-DF2": -2.45, "r²SCAN+rVV10": -2.46, "optB88-vdW": -2.48, "RPBE": -1.84, "range": "0.64 eV, 28% of their mean size (0.03 eV without RPBE)", "signs": "agree"}, "clean": {"rev-vdW-DF2": -1.87, "r²SCAN+rVV10": -1.69, "optB88-vdW": -1.89, "RPBE": -1.57}}, "rise_from_the_clean_face_eV": {"rev-vdW-DF2": -0.58, "r²SCAN+rVV10": -0.78, "optB88-vdW": -0.6, "RPBE": -0.27, "range": "0.51 eV, 91% of their mean size (0.20 eV without RPBE)", "signs": "agree"}, "in_rev-vdW-DF2": {"bonded": "C to 1 Al", "bonded_on_the_clean_face": "C to 1 Al", "bonds_to_the_slab_Å": {"C1–Al(s)": [1.96]}, "own_bonds_Å": {"C1–H2": 1.1, "C1–H3": 1.1, "C1–H4": 1.1}, "bader_charge_e": -0.68, "bader_charges_e": {"C1": -0.74, "H2": 0.03, "H3": 0.0, "H4": 0.04}, "work_function_eV": {"the_layer_alone": 5.56, "with_it": 5.13}, "to_the_nearest_spectators_Å": ["H4–Cl(l) 2.62", "H2–Cl(l) 3.09", "C1–Cl(l) 3.34"], "structure_Å": "C1 0.00 0.00 2.12; H2 -0.94 0.45 2.47; H3 0.16 -0.93 2.68; H4 0.82 0.69 2.36; Al(s) -0.14 -0.38 0.20; Cl(l) 2.37 2.78 2.08; Cl(l) -2.99 2.66 1.78; Cl(l) -0.10 2.45 -0.15"}, "doubts": ["Some of these results are doubtful; see the notes after them."], "notes_on_the_results": {"doubts": ["CH3*, with the layer, moves an atom of the slab by about 1.92 Å, so it doesn't simply lie on the face as that was cut.", "The layer itself may not last. In rev-vdW-DF2 a structure of it in which one of the slab's atoms left its site lay 0.17 eV lower, and was set aside."]}, "run_times": ["a search for a fragment's layers with the learned potential PET-MAD (108 atoms): 5,760 s on 16 vCPUs (AMD EPYC).", "anneals by molecular dynamics, and relaxations with a learned potential, and not DFT (96 atoms): 136 s on one shared H100.", "relaxations with a learned potential, and not DFT, 2 runs (96 to 100 atoms): 2 to 3 s each on one shared H100.", "rev-vdW-DF2 relaxation of a slab in our DFT code, 10 runs (96 to 100 atoms): 102 to 356 s each on 16 vCPUs (AMD EPYC, Intel Xeon).", "rev-vdW-DF2 single point on a slab in our DFT code, with a search for lower electronic states, 3 runs (96 to 100 atoms): 35 to 356 s each on 16 vCPUs (AMD EPYC).", "a search for a fragment's poses with the learned potential PET-MAD (88 atoms): 101 s on 16 vCPUs (AMD EPYC).", "a search for a fragment's poses among spectators with the learned potential PET-MAD (100 atoms): 988 s on 16 vCPUs (AMD EPYC).", "r²SCAN+rVV10 single point on a slab in our DFT code, with a search for lower electronic states, 2 runs (96 to 100 atoms): 149 to 171 s each on 16 vCPUs (AMD EPYC).", "optB88-vdW single point on a slab in our DFT code, with a search for lower electronic states, 2 runs (96 to 100 atoms): 70 to 78 s each on 16 vCPUs (AMD EPYC, Intel Xeon).", "RPBE single point on a slab in our DFT code, with a search for lower electronic states, 2 runs (96 to 100 atoms): 34 to 71 s each on 16 vCPUs (AMD EPYC).", "rev-vdW-DF2 force constants of an adsorbate by finite differences in our DFT code (100 atoms): 393 s on 16 vCPUs (AMD EPYC)."]}